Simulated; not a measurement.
{"material": "β-AlIn₀.₅Ga₀.₅O₃/β-Al₁.₅In₀.₅O₃ on β-Al₁.₅In₀.₅O₃(001)", "family": "junctions of β-Ga₂O₃'s alloys", "design": {"substrate": "beta-Al1.5In0.5O3", "face": "001", "first": "beta-AlIn0.5Ga0.5O3", "second": "beta-Al1.5In0.5O3"}, "junction": "β-AlIn₀.₅Ga₀.₅O₃/β-Al₁.₅In₀.₅O₃ on β-Al₁.₅In₀.₅O₃(001)", "structure": "β-gallia", "substrate": "β-Al₁.₅In₀.₅O₃", "face": "(001)", "method": {"program": "dft", "version": "0.2.0 for most permittivities and relaxations of superlattices", "settings": "PAW at 520 eV. Each layer is relaxed in r²SCAN as a strained bulk crystal. Its band edges are those of a dielectric-dependent hybrid, which is PBE0 with its share of exact exchange set once to the inverse of the layer's electronic permittivity in r²SCAN. r²SCAN adds the shifts from a finer k-mesh and from spin–orbit coupling. The potentials at the atoms of an r²SCAN superlattice line up the two layers, whose middles are held while the interfaces relax, and the barriers are the mean of its two interfaces'."}, "check_against_measurements": {"summary": "The barrier for electrons was compared with 10 measured junctions of β-(Al,Ga)₂O₃ on β-Ga₂O₃ (Bhuiyan et al., 2020, 2021 and 2023; Wakabayashi et al., 2018), each a valence offset from photoemission plus measured gaps, with up to 52% Al, which was rounded to eighths. Its mean error was 0.07 eV in a value and 0.12 eV in a change between two junctions, but nine of the ten come from one laboratory and are uncertain by 0.15 to 0.2 eV, and four are on (100), which isn't offered here since its calculated value depends by up to 0.2 eV on where the alloy's cell is cut. The barrier for holes, on which the type of alignment rests, failed its check, and the face's effect, alloys with In or more Al, other substrates and the gaps are unchecked.", "properties": {"barrier for electrons": {"bar": "met", "least_change_taken_as_resolved": "0.2 eV"}}, "failed": {"barrier for holes": "an error in a change of 0.133 eV, against a bar of 0.06 and 0.125 for predicting no change"}}, "warnings": "An alloy is one small ordered cell, the interfaces are undoped, and the atoms don't vibrate. Whether a layer could be grown, or would relax its strain, separate or take another structure, is untested.", "definitions": "The barrier for electrons is the second layer's conduction edge less the first's, and that for holes is the first's valence edge less the second's. Of the four methods, the last is the result, and the only one that the check against measurements speaks of. The substrate only sets the lattice in the plane. Strain is positive under tension, against a lattice that in an alloy is interpolated linearly between calculated ones.", "barriers_from_the_first_layer_into_the_second_eV": {"r²SCAN": {"electrons": 0.611, "holes": 0.128}, "HSE06": {"electrons": 0.576, "holes": 0.164}, "dielectric-dependent hybrid": {"electrons": 0.654, "holes": 0.309}, "that hybrid with spin–orbit coupling": {"electrons": 0.654, "holes": 0.309}}, "calculated_alignment": "straddling (type I)", "layers": [{"material": "β-AlIn₀.₅Ga₀.₅O₃", "is_an_ordered_model_of_an_alloy": true, "strains_along_the_cell_vectors_in_the_plane_percent": [-0.9, -1.08], "principal_strains_in_the_plane_percent": [-1.08, -0.9], "strain_along_the_growth_percent": 1.07, "mean_bonds_A": {"In–O": 2.13, "Al–O": 1.968, "Al–O in tetrahedra": 1.788, "Ga–O in tetrahedra": 1.828}, "electronic_permittivity_r2scan": 3.44, "share_of_exact_exchange": 0.291, "orbitals_of_the_edges_r2scan": {"valence": {"O 2s": 0.005, "O 2p": 0.97, "Al 3p": 0.017}, "conduction": {"O 2s": 0.266, "O 2p": 0.131, "In 5s": 0.241, "In 5p": 0.022, "Al 3s": 0.102, "Al 3p": 0.01, "Ga 4s": 0.226}}, "gap_eV": {"r²SCAN": 2.949, "HSE06": 4.008, "dielectric-dependent hybrid": 5.14, "that hybrid with spin–orbit coupling": 5.141}, "structure_before_relaxing_A": {"symbols": ["O", "O", "O", "O", "O", "O", "O", "O", "O", "O", "O", "O", "In", "Al", "In", "Al", "Al", "Ga", "Al", "Ga"], "cell": [[12.283, 0.0, 0.0], [0.0, 3.035, 0.0], [-1.312544, 0.0, 5.704782]], "positions": [[1.882315, 0.0, 0.627526], [8.023815, 1.5175, 0.627526], [5.755044, 0.0, 1.466129], [11.896544, 1.5175, 1.466129], [9.584459, 0.0, 2.49299], [3.442959, 1.5175, 2.49299], [1.385997, 0.0, 3.211792], [7.527497, 1.5175, 3.211792], [5.215412, 0.0, 4.238653], [-0.926088, 1.5175, 4.238653], [9.088141, 0.0, 5.077256], [2.946641, 1.5175, 5.077256], [7.694641, 0.0, 1.791301], [1.553141, 1.5175, 1.791301], [3.275815, 0.0, 3.91348], [9.417315, 1.5175, 3.91348], [10.908459, 0.0, 1.16948], [4.766959, 1.5175, 1.16948], [0.061998, 0.0, 4.535301], [6.203498, 1.5175, 4.535301]]}, "structure_after_relaxing_A": {"symbols": ["O", "O", "O", "O", "O", "O", "O", "O", "O", "O", "O", "O", "In", "Al", "In", "Al", "Al", "Ga", "Al", "Ga"], "cell": [[12.283, 0.0, 0.0], [0.0, 3.035, 0.0], [-1.273267, 0.0, 5.731518]], "positions": [[1.666885, -0.0, 0.562279], [8.192076, 1.5175, 0.574259], [5.661187, -0.0, 1.465571], [11.844331, 1.5175, 1.432377], [9.823623, 0.0, 2.615322], [3.254206, 1.5175, 2.283706], [1.186111, -0.0, 3.116196], [7.755527, 1.5175, 3.447812], [5.348546, 0.0, 4.265948], [-0.834598, 1.5175, 4.299142], [9.342848, 0.0, 5.16924], [2.817657, 1.5175, 5.157259], [7.765722, 0.0, 1.917785], [1.381606, 1.5175, 1.688181], [3.244012, -0.0, 3.813733], [9.628127, 1.5175, 4.043338], [10.970814, 0.0, 1.197196], [4.682222, 1.5175, 1.119657], [0.038919, -0.0, 4.534322], [6.327511, 1.5175, 4.611862]]}}, {"material": "β-Al₁.₅In₀.₅O₃", "is_an_ordered_model_of_an_alloy": true, "strains_along_the_cell_vectors_in_the_plane_percent": [0.0, 0.0], "principal_strains_in_the_plane_percent": [0.0, 0.0], "strain_along_the_growth_percent": 0.66, "mean_bonds_A": {"In–O": 2.14, "Al–O": 1.969, "Al–O in tetrahedra": 1.774}, "electronic_permittivity_r2scan": 3.22, "share_of_exact_exchange": 0.311, "orbitals_of_the_edges_r2scan": {"valence": {"O 2p": 0.969, "Al 3p": 0.02}, "conduction": {"O 2s": 0.282, "O 2p": 0.093, "In 5s": 0.324, "In 5p": 0.02, "Al 3s": 0.274, "Al 3p": 0.008}}, "gap_eV": {"r²SCAN": 3.688, "HSE06": 4.748, "dielectric-dependent hybrid": 6.103, "that hybrid with spin–orbit coupling": 6.105}, "structure_before_relaxing_A": {"symbols": ["O", "O", "O", "O", "O", "O", "O", "O", "O", "O", "O", "O", "In", "Al", "In", "Al", "Al", "Al", "Al", "Al"], "cell": [[12.283, 0.0, 0.0], [0.0, 3.035, 0.0], [-1.299988, 0.0, 5.623701]], "positions": [[1.883696, 0.0, 0.618607], [8.025196, 1.5175, 0.618607], [5.758271, 0.0, 1.445291], [11.899771, 1.5175, 1.445291], [9.589946, 0.0, 2.457557], [3.448446, 1.5175, 2.457557], [1.393066, 0.0, 3.166144], [7.534566, 1.5175, 3.166144], [5.224741, 0.0, 4.17841], [-0.916759, 1.5175, 4.17841], [9.099316, 0.0, 5.005094], [2.957816, 1.5175, 5.005094], [7.698584, 0.0, 1.765842], [1.557084, 1.5175, 1.765842], [3.284428, 0.0, 3.857859], [9.425928, 1.5175, 3.857859], [10.911032, 0.0, 1.152859], [4.769532, 1.5175, 1.152859], [0.07198, 0.0, 4.470842], [6.21348, 1.5175, 4.470842]]}, "structure_after_relaxing_A": {"symbols": ["O", "O", "O", "O", "O", "O", "O", "O", "O", "O", "O", "O", "In", "Al", "In", "Al", "Al", "Al", "Al", "Al"], "cell": [[12.283, 0.0, 0.0], [0.0, 3.035, 0.0], [-1.245511, 0.0, 5.660854]], "positions": [[1.686564, -0.0, 0.547674], [8.065881, 1.5175, 0.523594], [5.5726, -0.0, 1.446389], [11.870953, 1.5175, 1.430601], [9.796638, 0.0, 2.56557], [3.317585, 1.5175, 2.233616], [1.24085, -0.0, 3.095284], [7.719904, 1.5175, 3.427238], [5.464888, 0.0, 4.214465], [-0.833464, 1.5175, 4.230254], [9.350925, 0.0, 5.11318], [2.971608, 1.5175, 5.13726], [7.7164, 0.0, 1.879726], [1.423045, 1.5175, 1.678106], [3.321088, -0.0, 3.781128], [9.614444, 1.5175, 3.982748], [10.989992, 0.0, 1.194553], [4.70456, 1.5175, 1.128054], [0.047496, -0.0, 4.466301], [6.332928, 1.5175, 4.5328]]}}], "superlattice": {"thicknesses_A": {"β-Al₁.₅In₀.₅O₃": 14.2, "β-AlIn₀.₅Ga₀.₅O₃": 14.3}, "atoms_held": [1, 4, 7, 10, 13, 16, 19, 21, 23, 25, 26, 28, 31, 34, 37, 39, 41, 44, 46, 48, 51, 53, 54, 56, 58, 60, 63, 66, 69, 72, 75, 78, 80, 82, 85, 88, 91, 93, 95, 98], "structure_before_relaxing_A": {"symbols": ["O", "O", "O", "O", "O", "O", "O", "O", "O", "O", "O", "O", "O", "O", "O", "O", "O", "O", "O", "O", "O", "O", "O", "O", "O", "O", "O", "O", "O", "O", "In", "In", "In", "Al", "Al", "Al", "In", "In", "Al", "Al", "Al", "Al", "Al", "Al", "Al", "Al", "Al", "Al", "Al", "Al", "O", "O", "O", "O", "O", "O", "O", "O", "O", "O", "O", "O", "O", "O", "O", "O", "O", "O", "O", "O", "O", "O", "O", "O", "O", "O", "O", "O", "O", "O", "In", "In", "Al", "Al", "In", "In", "In", "Al", "Al", "Al", "Al", "Al", "Ga", "Ga", "Al", "Al", "Al", "Ga", "Ga", "Ga"], "cell": [[12.283, 0.0, 0.0], [0.0, 3.035, 0.0], [5.986055, 0.0, 28.48093]], "positions": [[1.686564, 0.0, 0.547674], [12.724053, 0.0, 6.208528], [11.478542, 0.0, 11.869382], [8.065881, 1.5175, 0.523594], [6.82037, 1.5175, 6.184448], [5.574859, 1.5175, 11.845302], [5.5726, 0.0, 1.446389], [4.327089, 0.0, 7.107243], [3.081578, 0.0, 12.768097], [11.870953, 1.5175, 1.430601], [10.625442, 1.5175, 7.091455], [9.379931, 1.5175, 12.752309], [9.796638, 0.0, 2.56557], [8.551127, 0.0, 8.226424], [7.305616, 0.0, 13.887278], [3.317585, 1.5175, 2.233616], [2.072074, 1.5175, 7.89447], [13.109563, 1.5175, 13.555324], [1.24085, 0.0, 3.095284], [12.278339, 0.0, 8.756138], [7.719904, 1.5175, 3.427238], [6.474393, 1.5175, 9.088092], [5.464888, 0.0, 4.214465], [4.219377, 0.0, 9.875319], [11.449536, 1.5175, 4.230254], [10.204025, 1.5175, 9.891108], [9.350925, 0.0, 5.11318], [8.105414, 0.0, 10.774034], [2.971608, 1.5175, 5.13726], [14.009097, 1.5175, 10.798114], [7.7164, 0.0, 1.879726], [6.470889, 0.0, 7.54058], [5.225378, 0.0, 13.201434], [1.423045, 1.5175, 1.678106], [12.460534, 1.5175, 7.33896], [11.215023, 1.5175, 12.999814], [3.321088, 0.0, 3.781128], [2.075577, 0.0, 9.441982], [9.614444, 1.5175, 3.982748], [8.368933, 1.5175, 9.643602], [10.989992, 0.0, 1.194553], [9.744481, 0.0, 6.855407], [8.49897, 0.0, 12.516261], [4.70456, 1.5175, 1.128054], [3.459049, 1.5175, 6.788908], [14.496538, 1.5175, 12.449762], [12.330496, 0.0, 4.466301], [11.084985, 0.0, 10.127155], [6.332928, 1.5175, 4.5328], [5.087417, 1.5175, 10.193654], [10.199474, 0.0, 17.580173], [8.926207, 0.0, 23.311691], [4.441665, 1.5175, 17.592153], [15.451398, 1.5175, 23.323671], [14.193776, 0.0, 18.483465], [12.920509, 0.0, 24.214983], [8.09392, 1.5175, 18.450271], [6.820653, 1.5175, 24.181789], [6.073212, 0.0, 19.633216], [17.082945, 0.0, 25.364734], [11.786795, 1.5175, 19.3016], [10.513528, 1.5175, 25.033118], [10.991967, 0.0, 14.402572], [9.7187, 0.0, 20.13409], [8.445433, 0.0, 25.865608], [5.278383, 1.5175, 14.734188], [16.288116, 1.5175, 20.465706], [15.014849, 1.5175, 26.197224], [15.154402, 0.0, 15.552324], [13.881135, 0.0, 21.283842], [12.607868, 0.0, 27.01536], [8.971258, 1.5175, 15.585518], [7.697991, 1.5175, 21.317036], [6.424724, 1.5175, 27.048554], [6.865704, 0.0, 16.455616], [5.592437, 0.0, 22.187134], [16.60217, 0.0, 27.918652], [12.623513, 1.5175, 16.443635], [11.350246, 1.5175, 22.175153], [10.076979, 1.5175, 27.906671], [4.015311, 0.0, 18.935679], [15.025044, 0.0, 24.667197], [9.914195, 1.5175, 18.706075], [8.640928, 1.5175, 24.437593], [13.049868, 0.0, 15.100109], [11.776601, 0.0, 20.831627], [10.503334, 0.0, 26.563145], [7.150983, 1.5175, 15.329714], [5.877716, 1.5175, 21.061232], [16.887449, 1.5175, 26.79275], [7.220403, 0.0, 18.21509], [5.947136, 0.0, 23.946608], [13.214811, 1.5175, 18.137551], [11.941544, 1.5175, 23.869069], [9.844775, 0.0, 15.820698], [8.571508, 0.0, 21.552216], [7.298241, 0.0, 27.283734], [3.850367, 1.5175, 15.898238], [14.8601, 1.5175, 21.629756], [13.586833, 1.5175, 27.361274]]}, "structure_after_relaxing_A": {"symbols": ["O", "O", "O", "O", "O", "O", "O", "O", "O", "O", "O", "O", "O", "O", "O", "O", "O", "O", "O", "O", "O", "O", "O", "O", "O", "O", "O", "O", "O", "O", "In", "In", "In", "Al", "Al", "Al", "In", "In", "Al", "Al", "Al", "Al", "Al", "Al", "Al", "Al", "Al", "Al", "Al", "Al", "O", "O", "O", "O", "O", "O", "O", "O", "O", "O", "O", "O", "O", "O", "O", "O", "O", "O", "O", "O", "O", "O", "O", "O", "O", "O", "O", "O", "O", "O", "In", "In", "Al", "Al", "In", "In", "In", "Al", "Al", "Al", "Al", "Al", "Ga", "Ga", "Al", "Al", "Al", "Ga", "Ga", "Ga"], "cell": [[12.283, 0.0, 0.0], [0.0, 3.035, 0.0], [5.986055, 0.0, 28.48093]], "positions": [[1.685437, 0.0, 0.539804], [12.724053, 0.0, 6.208528], [11.478052, 0.0, 11.865462], [8.138481, 1.5175, 0.564447], [6.82037, 1.5175, 6.184448], [5.582878, 1.5175, 11.836629], [5.577993, 0.0, 1.410583], [4.327089, 0.0, 7.107243], [3.089541, -0.0, 12.797709], [11.864519, 1.5175, 1.423148], [10.625442, 1.5175, 7.091455], [9.379636, 1.5175, 12.744209], [9.80016, -0.0, 2.572164], [8.551127, 0.0, 8.226424], [7.323784, 0.0, 13.89497], [3.321278, 1.5175, 2.230897], [2.072074, 1.5175, 7.89447], [13.100652, 1.5175, 13.548514], [1.239225, 0.0, 3.091372], [12.278339, 0.0, 8.756138], [7.721099, 1.5175, 3.434335], [6.474393, 1.5175, 9.088092], [5.467956, 0.0, 4.202068], [4.219377, 0.0, 9.875319], [11.452339, 1.5175, 4.232565], [10.204025, 1.5175, 9.891108], [9.350925, 0.0, 5.11318], [8.105437, 0.0, 10.773337], [2.971608, 1.5175, 5.13726], [14.032041, 1.5175, 10.806246], [7.711053, -0.0, 1.900724], [6.470889, 0.0, 7.54058], [5.246929, 0.0, 13.191408], [1.418195, 1.5175, 1.668037], [12.460534, 1.5175, 7.33896], [11.206247, 1.5175, 12.993693], [3.316232, 0.0, 3.777635], [2.075577, 0.0, 9.441982], [9.621889, 1.5175, 3.98158], [8.368933, 1.5175, 9.643602], [10.980826, 0.0, 1.181654], [9.744481, 0.0, 6.855407], [8.502541, 0.0, 12.516788], [4.694537, 1.5175, 1.107857], [3.459049, 1.5175, 6.788908], [14.506182, 1.5175, 12.46379], [12.330496, 0.0, 4.466301], [11.082999, 0.0, 10.126011], [6.332928, 1.5175, 4.5328], [5.086206, 1.5175, 10.189086], [10.200208, 0.0, 17.579164], [8.926207, 0.0, 23.311691], [4.464766, 1.5175, 17.600591], [15.451398, 1.5175, 23.323671], [14.193776, 0.0, 18.483465], [12.925052, 0.0, 24.195531], [8.09392, 1.5175, 18.450271], [6.823757, 1.5175, 24.184667], [6.073212, 0.0, 19.633216], [17.081681, 0.0, 25.361359], [11.786795, 1.5175, 19.3016], [10.514588, 1.5175, 25.04044], [11.010617, 0.0, 14.409387], [9.7187, 0.0, 20.13409], [8.449314, -0.0, 25.87329], [5.268534, 1.5175, 14.725764], [16.288116, 1.5175, 20.465706], [15.018938, 1.5175, 26.192452], [15.162295, -0.0, 15.587202], [13.881135, 0.0, 21.283842], [12.615267, 0.0, 26.970361], [8.971474, 1.5175, 15.57712], [7.697991, 1.5175, 21.317036], [6.417209, 1.5175, 27.041218], [6.864191, 0.0, 16.451133], [5.592437, 0.0, 22.187134], [16.600002, 0.0, 27.911615], [12.632374, 1.5175, 16.43383], [11.350246, 1.5175, 22.175153], [10.15649, 1.5175, 27.948842], [4.015311, 0.0, 18.935679], [15.02075, 0.0, 24.662571], [9.914195, 1.5175, 18.706075], [8.648821, 1.5175, 24.435405], [13.072783, 0.0, 15.090112], [11.776601, 0.0, 20.831627], [10.498507, -0.0, 26.584649], [7.142816, 1.5175, 15.322774], [5.877716, 1.5175, 21.061232], [16.881919, 1.5175, 26.782377], [7.217843, 0.0, 18.213357], [5.947136, 0.0, 23.946608], [13.213512, 1.5175, 18.132406], [11.941544, 1.5175, 23.869069], [9.849219, 0.0, 15.821119], [8.571508, 0.0, 21.552216], [7.287982, 0.0, 27.270437], [3.861919, 1.5175, 15.912311], [14.8601, 1.5175, 21.629756], [13.576379, 1.5175, 27.337903]]}}, "run_times": ["r²SCAN relaxation of a strained layer in the DFT code (20 atoms): 44 s on 16 vCPUs (Intel Xeon).", "r²SCAN bands and permittivity of a strained layer in the DFT code (20 atoms): 177 s on 16 vCPUs (AMD EPYC).", "r²SCAN, HSE06, dielectric-dependent hybrid and spin–orbit levels of a strained layer in the DFT code (20 atoms): 150 s on 16 vCPUs (Intel Xeon).", "r²SCAN relaxation of a strained layer in the DFT code (20 atoms): 17 s on 16 vCPUs (AMD EPYC).", "r²SCAN bands and permittivity of a strained layer in the DFT code (20 atoms): 182 s on 16 vCPUs (AMD EPYC).", "r²SCAN, HSE06, dielectric-dependent hybrid and spin–orbit levels of a strained layer in the DFT code (20 atoms): 105 s on 16 vCPUs (Intel Xeon).", "r²SCAN relaxation of the superlattice (100 atoms): 99 s on 16 vCPUs (AMD EPYC)."]}